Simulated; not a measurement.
{"formula": "CaMgAg", "space_group": "Cmcm", "property": "optical response and colour of a metal", "method": {"name": "r²SCAN", "program": "dft", "known_error": "In our tests on 21 metals, its reflectance near 633 nm missed the measured one by 4 percentage points in the median, but by 19 to 28 in copper, TiN and AuAl₂, and in an earlier test by 38 in VN."}, "notes": ["The spectrum is that of independent particles, without local fields or spin–orbit coupling. The free electrons' damping isn't calculated, but taken as 0.1 eV. The transitions between bands are smeared by 0.1 eV, and their lifetimes, which would smooth peaks and dips, are left out.", "A reflectance is a flat surface's at normal incidence, and the colour is that of its mirror reflection in daylight. They and ε are means over polarisations. The film is free-standing and has that mean ε, and the sunlight is AM1.5G. The sphere is far smaller than the wavelength, and a value for a range is a mean over photon energy.", "r²SCAN puts the filled d bands of Ag too high, so any transitions from them begin too low, in a true metal by some tenths of an eV.", "The lowest plasmon is taken as the first energy at which ε₁ rises through zero with an ε₂ under 2, or under 5 if that zero is sharp. The strongest peak of energy loss can lie far higher. Over 8 eV ε₁ often grazes zero, so the plasmon can be many eV wide, and another zero could have counted. Its energy hasn't been tested against measurement."], "caution": "The crystal's structure or ground state is in some doubt; see the notes after the results.", "values": {"unscreened_plasma_energy_of_free_electrons_eV": 5.42, "least_unscreened_plasma_energy_over_polarisations_eV": 4.59, "polarisation_of_plasmon_and_onset": "along a", "lowest_plasmon_eV": 8.97, "interband_onset_eV": null, "reflectance_percent": {"450 nm": 73, "550 nm": 75, "633 nm": 77, "650 nm": 78}, "permittivity_at_633_nm": {"ε1": -14, "ε2": 8.6}, "interband_ε2": {"0.5 eV": 78, "0.75 eV": 43, "1 eV": 27, "1.25 eV": 20, "1.5 eV": 16, "2 eV": 7.9, "3 eV": 3.1, "5 eV": 2.7}, "plasmonic_quality_−ε1/ε2_at_633_nm": 1.6, "colour_CIELAB": {"L*": 90, "a*": 1, "b*": 2, "C*": 2}, "sunlight_absorbed_by_an_opaque_piece_percent": 22, "daylight_through_a_10_nm_film_percent": 42, "width_of_hyperbolic_range_eV": 0.0, "absorption_of_a_small_sphere_in_water_um2_per_um3": {"400 to 700 nm": 29, "700 to 1350 nm": 3.5}, "mean_interband_ε2_from_800_to_2500_nm": 34}, "structure": {"cell": {"a": 4.52, "b": 10.906, "c": 6.073}, "sites": [["Ca", "4c", 0, 0.2942, 0.25], ["Mg", "4a", 0, 0, 0], ["Ag", "4c", 0, 0.584, 0.25]], "relaxed_in": "r²SCAN", "starting_structure": "a calculated one from the Open Quantum Materials Database"}, "ground_state": {"method": "r²SCAN", "program": "dft", "energy_above_hull_meV_per_atom": 14, "magnetic_order": "none"}, "notes_on_the_results": {"notes": ["The free electrons' plasma energy is 5.42 eV (6.5 along a, 4.6 along b and 4.9 along c). The plasmon is given for light polarised along a, where the crystal conducts best. With the transitions between bands, the lowest plasmon lies at 8.97 eV, where that polarisation's ε₁ rises through zero and ε₂, with the free electrons' part, is 0.63. By axis, the lowest plasmons are: none under 8 eV along a, 4.90 eV along b and 4.67 eV along c.", "Up to 8 eV, the mean ε₂ of the transitions between bands has a local peak of 3.6 at 5.6 eV. For light polarised along a, the ε₂ of the transitions between bands is already over 1 at 0.3 eV, the lowest energy that is looked at, so no onset is given. A clear window, in which it stays under 1 just above the plasmon, is looked for only where the plasmon lies under 5 eV.", "At 633 nm, by axis, ε is −15 + 5.0i along a, −11 + 9.5i along b and −15 + 11i along c. Depending on the polarisation, it reflects 86% along a, 71% along b and 75% along c, a contrast of 15 points.", "Between 0.5 and 5 eV, a small sphere of it in water absorbs with its most prominent peak at 3.41 eV, where its cross-section for each volume is 173 μm² per μm³ and ε is −3.2 + 1.2i for the polarisation that absorbs most. The sphere's plasmon needs ε₁ near −3.5 and a small ε₂.", "From 4.67 eV to 5.62 eV, ε₁ is negative for one polarisation and positive for another. But to count as hyperbolic it has to be larger in size than ε₂ in both, and no such range is 0.05 eV wide. Within that stretch it comes nearest at 4.80 eV, where ε is −0.25 + 2.5i along a, −0.33 + 1.7i along b and 0.41 + 2.2i along c.", "The remaining notes are on the crystal's structure and ground state.", "The crystal's relaxation began in space group Pnma with 12 atoms in the primitive cell, and ended within 0.03 Å of the higher symmetry of space group Cmcm.", "The crystal lies 14 meV per atom above another structure of this formula, one from OQMD in space group Pnma."]}, "run_times": {"this_property": ["r²SCAN single point with independent-particle optics (6 atoms, 384 k-points, 92 bands, k·p interpolation between the k-points): 1.9 min on 4 vCPUs (Intel Xeon)."]}}